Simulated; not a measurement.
{"formula": "TiIr3Zn2", "space_group": "Cmmm", "property": "optical response and colour of a metal", "method": {"name": "r²SCAN", "program": "dft", "known_error": "In our tests on 21 metals, its reflectance near 633 nm missed the measured one by 4 percentage points in the median, but by 19 to 28 in copper, TiN and AuAl₂, and in an earlier test by 38 in VN."}, "notes": ["The spectrum is that of independent particles, without local fields or spin–orbit coupling. The free electrons' damping isn't calculated, but taken as 0.1 eV. The transitions between bands are smeared by 0.1 eV, and their lifetimes, which would smooth peaks and dips, are left out.", "A reflectance is a flat surface's at normal incidence, and the colour is that of its mirror reflection in daylight. They and ε are means over polarisations. The film is free-standing and has that mean ε, and the sunlight is AM1.5G. The sphere is far smaller than the wavelength, and a value for a range is a mean over photon energy.", "The lowest plasmon is taken as the first energy at which ε₁ rises through zero with an ε₂ under 2, or under 5 if that zero is sharp. The strongest peak of energy loss can lie far higher. Over 8 eV ε₁ often grazes zero, so the plasmon can be many eV wide, and another zero could have counted. Its energy hasn't been tested against measurement."], "structure": {"cell": {"a": 4.293, "b": 12.876, "c": 6.026}, "sites": [["Ti", "4i", 0, 0.1622, 0], ["Ir", "4k", 0, 0, 0.2549], ["Ir", "8n", 0, 0.3323, 0.2495], ["Zn", "2b", 0.5, 0, 0], ["Zn", "2c", 0.5, 0, 0.5], ["Zn", "4j", 0, 0.1682, 0.5]], "relaxed_in": "r²SCAN", "starting_structure": "a calculated one from the Alexandria database"}, "values": {"unscreened_plasma_energy_of_free_electrons_eV": 4.67, "least_unscreened_plasma_energy_over_polarisations_eV": 4.36, "polarisation_of_plasmon_and_onset": "along a", "lowest_plasmon_eV": 20.08, "interband_onset_eV": null, "reflectance_percent": {"450 nm": 52, "550 nm": 49, "633 nm": 50, "650 nm": 49}, "permittivity_at_633_nm": {"ε1": 12, "ε2": 22}, "interband_ε2": {"0.5 eV": 25, "0.75 eV": 15, "1 eV": 17, "1.25 eV": 22, "1.5 eV": 23, "2 eV": 22, "3 eV": 24, "5 eV": 9.5}, "colour_CIELAB": {"L*": 76, "a*": 1, "b*": -2, "C*": 2}, "sunlight_absorbed_by_an_opaque_piece_percent": 47, "daylight_through_a_10_nm_film_percent": 20, "width_of_hyperbolic_range_eV": 0.0, "absorption_of_a_small_sphere_in_water_um2_per_um3": {"400 to 700 nm": 8.8, "700 to 1350 nm": 4.9}, "mean_interband_ε2_from_800_to_2500_nm": 20}, "ground_state": {"method": "r²SCAN", "program": "dft", "energy_above_hull_meV_per_atom": 7, "magnetic_order": "none"}, "notes_on_the_results": {"notes": ["The free electrons' plasma energy is 4.67 eV (5.0 along a, 4.6 along b and 4.4 along c). The plasmon is given for light polarised along a, where the crystal conducts best. That polarisation's ε₁ first rises through zero at 0.91 eV, but with an ε₂ of 15 that is too damped to count as a plasmon. The lowest zero that is sharp, or has little loss, is the plasmon at 20.08 eV.", "Up to 8 eV, the mean ε₂ of the transitions between bands has a local peak of 25 at 3.4 eV. For light polarised along a, the ε₂ of the transitions between bands is already over 1 at 0.3 eV, the lowest energy that is looked at, so no onset is given. A clear window, in which it stays under 1 just above the plasmon, is looked for only where the plasmon lies under 5 eV.", "At 633 nm, depending on the polarisation, it reflects 46% along a, 49% along b and 54% along c, a contrast of 8 points.", "Between 0.5 and 5 eV, a small sphere of it in water absorbs with its most prominent peak at 0.88 eV, where its cross-section for each volume is 4.8 μm² per μm³ and ε is −3.4 + 14i for the polarisation that absorbs most. By 5 eV that cross-section has risen further, to 56. The sphere's plasmon needs ε₁ near −3.5 and a small ε₂.", "From 0.79 eV to 1.01 eV, ε₁ is negative for one polarisation and positive for another, and that is the widest of several such stretches. But to count as hyperbolic it has to be larger in size than ε₂ in both, and no such range is 0.05 eV wide. Within that stretch it comes nearest at 0.86 eV, where ε is −5.8 + 14i along a, −7.8 + 26i along b and 5.5 + 17i along c."]}, "run_times": {"this_property": ["r²SCAN single point with independent-particle optics (12 atoms, 360 k-points, 180-point k-mesh for the optics, 180 bands, k·p interpolation between the k-points): 2.4 min on 4 vCPUs (AMD EPYC)."]}}